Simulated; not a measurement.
{"formula": "BAs", "space_group": "F-43m", "property": "a dopant's or impurity's charge states, levels and formation energy", "of": {"defect": "interstitial Ar"}, "series": ["Guests between the atoms in BAs (F-43m)", "Ar between the atoms in different crystals"], "results": {"r²SCAN": {"method": {"name": "r²SCAN supercell at one k-point, searched from several starting structures in PBEsol, corrected for its size, and set against HSE06's band edges, with the energies of the states that are stable or nearly so from a larger supercell of 128 atoms at four k-points", "program": "VASP 6.6.1 for the supercells and the alignment of the band edges, and our DFT code for the host's permittivities, gap in HSE06 and competing phases, with our own scripts for the search, the relaxations and the size correction", "known_error": "As it's run here, against 10 measured levels of interstitials (all in Si or Ge), this method was 0.08 eV off on average, or 7% of the gap (18% at worst), where guessing mid-gap is 27% off. Any that it didn't find in the gap (2) count as at its edge. That passed our mark. The tests of the method as it's run here weren't blind: the calculation, and our rules for which values count, were refined after results on those cases had been seen, though nothing was fitted to them. Formation energies were checked only for 8 interstitial 3d metals in Si, and were 0.43 eV (16%) from measured ones on average, and mostly too low.", "formation_energies": "They are VASP's, all lowered by 0.06 eV, which is our DFT code's difference from it on single points at a charge of 0, each with its own elements. That is because VASP's PAW files here are lighter."}, "values": {"host_band_gap_in_HSE06_eV": 1.83, "stable_charges": [1, 0], "transition_levels": [{"charges": "+1/0", "above_valence_band_eV": 0.71, "below_conduction_band_eV": 1.11}], "formation_energy_with_fermi_level_at_valence_band_top_eV": {"+2": 10.72, "+1": 10.58, "0": 11.29}, "formation_energy_with_fermi_level_in_mid_gap_eV": 11.29, "growth_for_these_energies": {"favours_the_defect": "most", "chemical_potentials_from_elements_at_0_K_eV": {"Ar": 0.0}, "in_equilibrium_with": ["elemental Ar"]}, "unpaired_electrons": {"+1": 1, "0": 0}, "capture_of_a_carrier": {"check_of_the_relaxation_energy": {"method": "r²SCAN in VASP, on its own structures, corrected for each cell's size", "in_the_first_supercell_at_one_k_point_eV": 0.26, "in_128_atoms_with_four_k_points_eV": 0.18, "note": "If the defect's level is nearly degenerate, those four can hide a real Jahn–Teller distortion, and that cell's value may itself be too low."}, "doubt": "In r²SCAN a larger supercell with four k-points makes the relaxation energy 31% lower. If the defect's level is nearly degenerate, those four can hide a real Jahn–Teller distortion, and that cell's value may itself be too low. Neither cell's value is known to be right. This capture's own is the first cell's, so it and the distance, Huang–Rhys factor, barrier and emission that go with it can't be trusted. The zero-phonon line doesn't depend on it.", "charge_before": 1, "captures": "electron", "zero_phonon_line_eV": 1.11, "relaxation_energy_eV": 0.26, "mean_phonon_energy_meV": 43, "huang_rhys_factor": null, "classical_barrier_to_nonradiative_capture_eV": null, "emission_peak_if_radiative_eV": null, "emission_width_at_300_K_eV": null}}, "bader_charges": {"method": "Bader's partition of r²SCAN's density in our DFT code, on VASP's structures and spins, in units of e. They are usually much smaller than formal charges.", "by_the_cell's_charge": {"+1": {"guest": -0.17, "nearest_neighbours": [{"element": "B", "count": 1, "mean_charge": 0.27, "in_the_perfect_crystal": 0.21}, {"element": "As", "count": 1, "mean_charge": -0.06, "in_the_perfect_crystal": -0.21}]}, "0": {"guest": -0.2, "nearest_neighbours": [{"element": "B", "count": 1, "mean_charge": 0.32, "in_the_perfect_crystal": 0.21}]}}}, "second_code": {"method": "Our DFT code repeated the stable states in r²SCAN as single points on VASP's structures and spins, with its own PAW files and its own energies of the elements. It then searched each for a lower electronic state, with the spin free and the atoms held. The structures, the band edges, any change in a larger supercell and any hydrogen-like estimate are taken from the first calculation, so those aren't checked.", "levels_above_valence_band": {"(+1/0)": {"VASP_eV": 0.71, "dft_eV": 0.71, "difference_as_percent_of_the_gap": -0.2}}, "formation_energy_from_the_elements_in_mid_gap": {"VASP_eV": 11.36, "dft_eV": 11.29, "difference_as_percent": -0.6}, "search_by_charge": {"+1": "It found no state more than 0.05 eV lower.", "0": "It found no state more than 0.05 eV lower."}}, "g0w0": {"method": "Our DFT code ran G₀W₀ from r²SCAN, without spin–orbit coupling, on the host's own cell, with a k-mesh of 5×5×5, and on the defect's closed shells, with the supercell's 54 sites and one k-point. A closed shell's quasiparticle gives the level with the atoms held, and our own code corrects that for the cell's size, taking its charge as a point. VASP's energy of the relaxation that follows is added where an electron leaves, and subtracted where one arrives. A level that takes several electrons at once is the mean of its steps. These levels weren't converged in the cell's size or checked against measurements, and a d or f level can depend strongly on the functional from which G₀W₀ starts.", "host's_gap_eV": 2.01, "levels": {"(+1/0)": {"r²SCAN's_level_as_percent_of_HSE06's_gap": 39, "G₀W₀'s_level_above_its_valence_band_eV": 0.79, "as_percent_of_its_gap": 39, "steps": [{"from_charge": 0, "to_charge": 1, "G₀W₀'s_level_with_the_atoms_held_eV": 0.81, "r²SCAN's_relaxation_energy_eV": 0.19, "change_in_a_larger_supercell_eV": -0.2}]}}}}, "HSE06": {"method": {"name": "HSE06 supercell at one k-point, with the atoms relaxed from where r²SCAN left them after a search in PBEsol, and corrected for its size, with r²SCAN's changes of energy in a larger supercell of 128 atoms at four k-points", "program": "Our DFT code, after the semilocal runs in VASP 6.6.1, with our own scripts for the search, the relaxations and the size correction", "known_error": "As it's run here, against 9 measured levels of interstitials (all in Si or Ge), this method was 0.13 eV off on average, or 12% of the gap (28% at worst), where guessing mid-gap is 26% off. Any that it didn't find in the gap (2) count as at its edge. That missed our pass mark, since it lacked over a fifth of the levels. It gave no value for 1 more. The tests of the method as it's run here weren't blind: the calculation, and our rules for which values count, were refined after results on those cases had been seen, though nothing was fitted to them."}, "values": {"host_band_gap_eV": 1.83, "stable_charges": [1, 0], "transition_levels": [{"charges": "+1/0", "above_valence_band_eV": 0.68, "below_conduction_band_eV": 1.15}], "capture_of_a_carrier": {"check_of_the_relaxation_energy": {"method": "r²SCAN in VASP, on its own structures, corrected for each cell's size", "in_the_first_supercell_at_one_k_point_eV": 0.26, "in_128_atoms_with_four_k_points_eV": 0.18, "note": "If the defect's level is nearly degenerate, those four can hide a real Jahn–Teller distortion, and that cell's value may itself be too low."}, "doubt": "In r²SCAN a larger supercell with four k-points makes the relaxation energy 31% lower. If the defect's level is nearly degenerate, those four can hide a real Jahn–Teller distortion, and that cell's value may itself be too low. Neither cell's value is known to be right. This capture's own is the first cell's, so it and the distance, Huang–Rhys factor, barrier and emission that go with it can't be trusted. The zero-phonon line doesn't depend on it.", "charge_before": 1, "captures": "electron", "zero_phonon_line_eV": 1.15, "relaxation_energy_eV": 0.24, "mean_phonon_energy_meV": 45, "huang_rhys_factor": null, "classical_barrier_to_nonradiative_capture_eV": null, "emission_peak_if_radiative_eV": null, "emission_width_at_300_K_eV": null}}}, "DD-RSH-CAM": {"method": {"name": "DD-RSH-CAM supercell at one k-point, with the atoms relaxed from where r²SCAN left them after a search in PBEsol, and corrected for its size, with r²SCAN's changes of energy in a larger supercell of 128 atoms at four k-points", "program": "Our DFT code, after the semilocal runs in VASP 6.6.1, with our own scripts for the search, the relaxations and the size correction", "known_error": "As it's run here, against 9 measured levels of interstitials (all in Si or Ge), this method was 0.23 eV off on average, or 20% of the gap (54% at worst), and mostly too high, where guessing mid-gap is 26% off. Any that it didn't find in the gap (2) count as at its edge. That missed our pass mark, since it lacked over a fifth of the levels. It gave no value for 1 more. The tests of the method as it's run here weren't blind: the calculation, and our rules for which values count, were refined after results on those cases had been seen, though nothing was fitted to them."}, "values": {"host_band_gap_eV": 1.79, "stable_charges": [1, 0], "transition_levels": [{"charges": "+1/0", "above_valence_band_eV": 0.66, "below_conduction_band_eV": 1.14}], "capture_of_a_carrier": {"check_of_the_relaxation_energy": {"method": "r²SCAN in VASP, on its own structures, corrected for each cell's size", "in_the_first_supercell_at_one_k_point_eV": 0.26, "in_128_atoms_with_four_k_points_eV": 0.18, "note": "If the defect's level is nearly degenerate, those four can hide a real Jahn–Teller distortion, and that cell's value may itself be too low."}, "doubt": "In r²SCAN a larger supercell with four k-points makes the relaxation energy 31% lower. If the defect's level is nearly degenerate, those four can hide a real Jahn–Teller distortion, and that cell's value may itself be too low. Neither cell's value is known to be right. This capture's own is the first cell's, so it and the distance, Huang–Rhys factor, barrier and emission that go with it can't be trusted. The zero-phonon line doesn't depend on it.", "charge_before": 1, "captures": "electron", "zero_phonon_line_eV": 1.14, "relaxation_energy_eV": 0.23, "mean_phonon_energy_meV": 45, "huang_rhys_factor": null, "classical_barrier_to_nonradiative_capture_eV": null, "emission_peak_if_radiative_eV": null, "emission_width_at_300_K_eV": null}}}}, "agreement": "The functionals r²SCAN, HSE06 and DD-RSH-CAM agree that this defect can turn positive (a donor level), and that it is stable at a charge of +1 and 0. A level counts here however deep it is, and needn't dope the crystal. The one level that can be compared is (+1/0): r²SCAN, HSE06 and DD-RSH-CAM put it 39%, 37% and 37% of the way up their gaps, and differ by 2% of the gap. These results aren't independent: the hybrids start from r²SCAN's structures and spins, or from each other's, and try no other charge, and r²SCAN takes HSE06's band edges.", "formation_energy_from_the_elements_in_mid_gap": {"about": "The guest comes from its element at 0 K, and any atom that it replaces returns to its own, so no compound limits their chemical potentials. The Fermi level is in the middle of HSE06's gap, and each method has its own lowest charge there. The elements have r²SCAN's structures and magnetic orders in each method, but for weak moments and moves worth under 0.05 eV, and any change that r²SCAN found in a larger supercell is added in each. Unless it's noted otherwise, the r²SCAN and rev-vdW-DF2 values are VASP's, shifted by our DFT code's difference from it on single points in r²SCAN. The HSE06 value comes from the same code and supercells as its levels, with no dispersion forces. The rev-vdW-DF2 value comes from single points in VASP on r²SCAN's structures and spins, at each charge within 0.5 eV of the lowest in r²SCAN. HSE06's and rev-vdW-DF2's formation energies haven't been checked against measurements.", "r²SCAN": {"program": "VASP, shifted towards our DFT code", "charge": 0, "energy_eV": 11.29}, "HSE06": {"program": "our DFT code", "charge": 0, "energy_eV": 11.3, "by_charge_with_fermi_level_at_valence_band_top_eV": {"+1": 10.62, "0": 11.3}}, "rev-vdW-DF2": {"program": "VASP, shifted towards our DFT code", "charge": 0, "energy_eV": 10.62}, "agreement": {"on_the_sign": "they agree", "spread_eV": 0.68, "spread_as_percent_of_the_mean_size": 6}}, "explaining_quantities": {"about": "These are for the first supercell, and the charges that came out stable, except those whose energy is only an estimate. Each functional relaxes from the last one's structure, and stops once it's predicted to gain under 8 meV more (16 in r²SCAN, after its first step), so distances may be a few hundredths of an Å off its own minimum, or still the last one's. One k-point can split bonds that should be equal, by as much as 6% for a soft centre in a narrow gap, and so a splitting of that size doesn't show a real distortion. A guest's move off its site may be false too. Orbitals are Kohn–Sham ones at the supercell's one k-point, which misses the band edges, and count from that functional's own valence-band top with no correction for the cell's charge, so they aren't transition levels. The nearest atoms needn't all be bonded.", "host_band_edges_on_r²SCAN's_structure_with_the_mean_potentials_aligned": {"r²SCAN": {"valence_band_top_eV": 0.0, "conduction_band_bottom_eV": 1.37}, "HSE06": {"valence_band_top_eV": -0.3, "conduction_band_bottom_eV": 1.52}}, "host_static_permittivity_in_r²SCAN_principal_values": [9.4, 9.4, 9.4], "r²SCAN": {"moments_and_shares": "within VASP's atomic spheres", "by_charge": {"+1": {"nearest_atoms_Å": {"B": [1.87, 2.42], "As": [2.27, 2.64]}, "largest_move_of_a_host_atom_Å": 1.05, "the_cell's_moment_μB": 1, "moment_on_the_guest_μB": 0.04, "highest_filled_orbital": {"eV": 0.19, "percent_on_the_guest": 6}, "lowest_empty_orbital": {"eV": 1.07, "percent_on_the_guest": 5}}, "0": {"nearest_atoms_Å": {"B": [1.84, 2.42], "As": [2.33, 2.66]}, "largest_move_of_a_host_atom_Å": 1.21, "the_cell's_moment_μB": 0, "highest_filled_orbital": {"eV": 0.67, "percent_on_the_guest": 5}, "lowest_empty_orbital": {"eV": 1.97, "percent_on_the_guest": 1}}}}, "HSE06": {"moments_and_shares": "Hirshfeld's and Voronoi's, in our DFT code", "by_charge": {"+1": {"nearest_atoms_Å": {"B": [1.87, 2.42], "As": [2.28, 2.64]}, "largest_move_of_a_host_atom_Å": 1.08, "the_cell's_moment_μB": 1, "moment_on_the_guest_μB": 0.05, "highest_filled_orbital": {"eV": 0.19, "percent_on_the_guest": 4}, "lowest_empty_orbital": {"eV": 1.51, "percent_on_the_guest": 4}}, "0": {"nearest_atoms_Å": {"B": [1.83, 2.42], "As": [2.36, 2.66]}, "largest_move_of_a_host_atom_Å": 1.23, "the_cell's_moment_μB": 0, "highest_filled_orbital": {"eV": 0.68, "percent_on_the_guest": 4}, "lowest_empty_orbital": {"eV": 2.47, "percent_on_the_guest": 1}}}}, "DD-RSH-CAM": {"moments_and_shares": "Hirshfeld's and Voronoi's, in our DFT code", "by_charge": {"+1": {"nearest_atoms_Å": {"B": [1.87, 2.41], "As": [2.28, 2.65]}, "largest_move_of_a_host_atom_Å": 1.08, "the_cell's_moment_μB": 1, "moment_on_the_guest_μB": 0.05, "highest_filled_orbital": {"eV": 0.17, "percent_on_the_guest": 4}, "lowest_empty_orbital": {"eV": 1.5, "percent_on_the_guest": 4}}, "0": {"nearest_atoms_Å": {"B": [1.83, 2.42], "As": [2.35, 2.66]}, "largest_move_of_a_host_atom_Å": 1.23, "the_cell's_moment_μB": 0, "highest_filled_orbital": {"eV": 0.63, "percent_on_the_guest": 3}, "lowest_empty_orbital": {"eV": 2.42, "percent_on_the_guest": 1}}}}}, "structure": {"host": {"relaxed_in": "r²SCAN", "relaxed_by": "our DFT code", "cell": {"a": 4.784}, "sites": [["B", "4a", 0, 0, 0], ["As", "4c", 0.25, 0.25, 0.25]], "starting_structure": "a measured one from the Crystallography Open Database"}, "defect_in_r²SCAN": {"supercell_vectors_Å": [[-7.177, 0.0, 7.177], [0.0, 7.177, 7.177], [-7.177, 7.177, 0.0]], "the_16_nearest_atoms_from_the_guest_by_charge_Å": {"+1": [["B", 1.3, 1.29, -0.4], ["As", -0.91, -0.92, 1.86], ["B", -1.7, -1.71, 0.04], ["As", -0.26, 2.26, -1.33], ["As", 2.26, -0.28, -1.33], ["B", -1.48, 0.89, -2.36], ["B", 0.89, -1.49, -2.36], ["As", -2.72, -0.34, -1.17], ["As", -0.33, -2.73, -1.16], ["B", -1.57, 0.89, 2.47], ["B", 0.89, -1.58, 2.46], ["As", 2.08, 2.07, 1.24], ["As", -2.69, 2.05, 1.19], ["B", -1.48, 3.27, 0.02], ["As", 2.06, -2.69, 1.18], ["As", -0.3, -0.32, -3.57]], "0": [["B", 1.26, 1.25, -0.48], ["As", -1.02, -1.04, 1.82], ["B", -1.7, -1.71, -0.07], ["As", -0.27, 2.24, -1.41], ["As", 2.24, -0.28, -1.41], ["B", -1.58, 0.86, 2.37], ["B", 0.87, -1.58, 2.37], ["B", -1.49, 0.87, -2.45], ["B", 0.88, -1.5, -2.45], ["As", -2.72, -0.35, -1.26], ["As", -0.34, -2.74, -1.26], ["As", 2.08, 2.07, 1.14], ["As", -2.69, 2.03, 1.11], ["As", 2.04, -2.69, 1.11], ["B", -1.49, 3.26, -0.07], ["B", 3.27, -1.5, -0.07]]}}}, "notes": {"on all the methods": ["Where this defect is positive, the Ar atom itself probably stays neutral, and the carriers lie mostly on the host's atoms, so those levels aren't Ar's own. It wasn't tested whether the same distortion would hold them without the Ar, and no barrier to it was calculated.", "Charges from +2 to −2 were calculated, in a supercell of 54 atoms whose images lie 10.1 Å apart. There, at one mean-value k-point, away from Γ, VASP relaxed 93 defect structures with PBEsol, and then, with r²SCAN, the best at each charge that the defect held. A relaxation stops, often at its first step in the second functional, once it is predicted to gain under 4 meV more in the first or 8 meV in the second (16 after its first step), and that gain is counted. One that runs out of steps may have up to 50 meV left. The size correction (after Kumagai and Oba) uses a static permittivity of 9.4. Of the structures in PBEsol, 72 began from random places, at charges of +2, +1 and 0, and six of these came to no usable end. An earlier best structure at each such charge was also relaxed further in PBEsol, towards a tolerance of 0.2 meV. Where PBEsol left other forms near the best there, the lowest few were relaxed in r²SCAN too. Last, two in PBEsol began from the best structure of a nearby charge. That stage, with its finds carried to nearby charges, lowered the first supercell's own state by 0.35 eV at +2.", "Only its likeliest places and some random ones were calculated, so a lower one may have been missed.", "A guest that takes a host atom's site, and leaves that atom between the others, can count as this defect too, but the search often misses such forms. The values aren't compared with those of the two as separate defects, which may cost less.", "At a charge of 0 the larger supercell changed the energy by far more than is usual, so the two cells may have relaxed to different structures, and the energies and levels there are less sure.", "Only the nearest neighbours are listed, so longer bonds may be left out.", "Every value leaves out spin–orbit coupling, which in r²SCAN narrows the host's gap by 0.07 eV (5%).", "The host was relaxed with its symmetry kept. On a coarser k-mesh that both codes took, VASP's gap with the supercell's PAW files differs from our DFT code's in HSE06 by +0.004 eV (+0.2%), and in DD-RSH-CAM by +0.047 eV (+2.6%). The conduction-band bottom is set by our DFT code's gap, so depths below it from VASP's cells would change by as much against VASP's own.", "DD-RSH-CAM's share of exact exchange comes from the electronic permittivity in r²SCAN, and wasn't made self-consistent. Fitted to the screening in the random-phase approximation on r²SCAN's bands, its inverse range is 1.37 Å⁻¹.", "The search can still miss a lower structure. In 91 settled defects of a random sample, twelve further random starting structures at each charge that they held lowered the least energy at some Fermi level by over 0.1 eV in 11, in r²SCAN's first supercell. The median of those falls was 0.4 eV (17% of the gap), and the largest 1.9 eV. Counting unstable charges too, 27 of 424 states fell by over 0.1 eV. This record's search had one more round than was tested there, and how often that still misses a structure wasn't measured.", "At a charge of +2, the search's last stage replaced its earlier state, for a gain of under 0.5 eV. That earlier state could still be the lower in a larger supercell or a hybrid.", "To scale any error here, 0.1 eV is 5.5% of this crystal's gap in HSE06. The tests and other runs of ours that the methods' notes cite mostly used earlier builds of the programs."], "on r²SCAN": ["Aligned by the mean electrostatic potential, HSE06's valence-band top lies 0.30 eV below r²SCAN's, and its conduction-band bottom 0.15 eV above r²SCAN's, whose gap is 1.37 eV with the supercell's settings. Unless it is said below, a deep level stays put while those edges move, so its depth changes by that edge's shift.", "With r²SCAN, VASP also relaxed the states that are stable or nearly so in a larger supercell, of 128 atoms whose images lie 13.5 Å apart, and corrected them likewise. That changed their energies by +0.28 eV at +2, −0.26 eV at +1 and −0.47 eV at 0. In that cell they and the perfect crystal were last relaxed with four k-points in place of one, which by itself changed their energies by up to 0.24 eV. The results include those changes, while the structures and the relaxation that follows a capture are the first cell's. Any other charge takes the change of the nearest one that was repeated. Counting from the valence-band top, the first cell alone gave (+2/+1) at 0.40 eV; (+1/0) at 0.92 eV. A still larger cell might move (+1/0) and the formation energy by up to as much again, either way.", "At a charge of 0, it has 1 B at 1.84 Å, and one As atom has moved 1.2 Å away from it, and two As have formed a bond of 2.54 Å. At a charge of +1, with one unpaired electron and 40% of the atoms' spin on one As, it has 1 B at 1.87 Å and 1 As at 2.27 Å, and one As atom has moved 1.1 Å away from it, and two As have formed a bond of 2.62 Å.", "At a charge of +2 it or the atoms near it can rearrange, but the best such structure that was found misses being stable by 0.14 eV where it comes nearest: it has 1 B at 1.88 Å and 1 As at 2.24 Å, and one As atom has moved 0.9 Å away from it, and two As have formed a bond of 2.50 Å.", "At a charge of +1 the defect can capture an electron from the conduction-band bottom, which frees 1.11 eV. The atoms then move, by 1.6 amu^½ Å in mass-weighted distance, and give 0.26 eV to phonons. By the forces that set off that motion, the phonons' mean energy is 43 meV. Any error in HSE06's gap passes into these energies. In our tests of an earlier version of this method in GaN, emission peaks were 0.15 to 0.9 eV too low, or 4 to 26% of its gap. In r²SCAN a larger supercell with four k-points makes the relaxation energy 31% lower. If the defect's level is nearly degenerate, those four can hide a real Jahn–Teller distortion, and that cell's value may itself be too low. Neither cell's value is known to be right. This capture's own is the first cell's, so it and the distance, Huang–Rhys factor, barrier and emission that go with it can't be trusted. The zero-phonon line doesn't depend on it.", "The chemical potentials rest on energies at 0 K in r²SCAN, by our DFT code, of the elements, the host and any competing phases, each relaxed within its symmetry and searched for lower magnetic states in small cells. Those phases were picked from lists of known and predicted crystals by earlier calculations and learned potentials' estimates, so one may have been missed. Unmeasured cells that seem to be only the host with a little of the guest weren't counted."], "on HSE06": ["Our DFT code then relaxed the perfect cell and three of the defect's structures in HSE06, on the same lattice. The perfect cell's atoms hardly moved. The valence-band top is the perfect cell's highest level, moved by HSE06's step from its k-point to the true top, and the gap of 1.8 eV is HSE06's by our DFT code.", "At each structure's end our DFT code searched for a lower electronic state, with the net spin free. The atoms were held in that search, so it can miss a state that is lower only once they have moved. For the states that count it found none more than 0.03 eV lower.", "With r²SCAN, VASP also relaxed the states that are stable or nearly so in a larger supercell, of 128 atoms whose images lie 13.5 Å apart, and corrected them likewise. That changed their energies by +0.28 eV at +2, −0.26 eV at +1 and −0.47 eV at 0. In that cell they and the perfect crystal were last relaxed with four k-points in place of one, which by itself changed their energies by up to 0.24 eV. HSE06 wasn't run in that cell, and its energies at those charges are given the same changes. A still larger cell might move a level by up to as much again, either way. Any other charge takes the change of the nearest one that was repeated.", "As the Fermi level rises through the gap, the defect's charge goes from +1 to 0. (+1/0) lies 0.68 eV above the valence-band top and 1.15 eV below the conduction-band bottom. No negative state was found to be stable in the gap.", "Counting from the valence-band top, the study from r²SCAN's energies, in the same gap, has (+1/0) at 0.72 eV.", "At a charge of 0, it has 1 B at 1.83 Å, and one As atom has moved 1.2 Å away from it, and two As have formed a bond of 2.54 Å. At a charge of +1, with one unpaired electron and 35% of the atoms' spin on one As, it has 1 B at 1.87 Å, and one As atom has moved 1.1 Å away from it, and two As have formed a bond of 2.62 Å.", "At a charge of +2 it can rearrange, but the best such structure that was found misses being stable by 0.18 eV where it comes nearest: it has 1 B at 1.87 Å and 1 As at 2.26 Å, and one As atom has moved 0.9 Å away from it, and two As have formed a bond of 2.50 Å.", "The defect's own relaxation in HSE06 gained 0.01 eV at +2, 0.01 eV at +1 and 0.01 eV at 0.", "At a charge of +1 the defect can capture an electron from the conduction-band bottom, which frees 1.15 eV. The atoms then move, by 1.6 amu^½ Å in mass-weighted distance, and give 0.24 eV to phonons. By the forces that set off that motion, the phonons' mean energy is 45 meV. Any error in HSE06's gap passes into these energies. This hybrid's light, as it's calculated here, wasn't checked against measurement. In r²SCAN a larger supercell with four k-points makes the relaxation energy 31% lower. If the defect's level is nearly degenerate, those four can hide a real Jahn–Teller distortion, and that cell's value may itself be too low. Neither cell's value is known to be right. This capture's own is the first cell's, so it and the distance, Huang–Rhys factor, barrier and emission that go with it can't be trusted. The zero-phonon line doesn't depend on it.", "The search can miss holes that are trapped on separate anions, and the hybrid was given a further start for them only where its notes say so, on one choice of atoms. So a state with several holes may lie lower than any here, by some tenths of an eV or more, which would move or add levels on the valence band's side."], "on DD-RSH-CAM": ["Our DFT code then relaxed the perfect cell and three of the defect's structures in DD-RSH-CAM, on the same lattice. The perfect cell's atoms hardly moved. The valence-band top is the perfect cell's highest level, moved by DD-RSH-CAM's step from its k-point to the true top, and the gap of 1.8 eV is DD-RSH-CAM's by our DFT code. DD-RSH-CAM's share of exact exchange falls from 100% at short range to 11% at long range, which is the inverse of the crystal's electronic permittivity, and is half way between at 0.3 Å.", "At each structure's end our DFT code searched for a lower electronic state, with the net spin free. The atoms were held in that search, so it can miss a state that is lower only once they have moved. For the states that count it found none more than 0.03 eV lower.", "With r²SCAN, VASP also relaxed the states that are stable or nearly so in a larger supercell, of 128 atoms whose images lie 13.5 Å apart, and corrected them likewise. That changed their energies by +0.28 eV at +2, −0.26 eV at +1 and −0.47 eV at 0. In that cell they and the perfect crystal were last relaxed with four k-points in place of one, which by itself changed their energies by up to 0.24 eV. DD-RSH-CAM wasn't run in that cell, and its energies at those charges are given the same changes. A still larger cell might move a level by up to as much again, either way. Any other charge takes the change of the nearest one that was repeated.", "As the Fermi level rises through the gap, the defect's charge goes from +1 to 0. (+1/0) lies 0.66 eV above the valence-band top and 1.14 eV below the conduction-band bottom. No negative state was found to be stable in the gap.", "Counting from the valence-band top, the study from r²SCAN's energies, in HSE06's gap of 1.8 eV, has (+1/0) at 0.72 eV. That puts (+1/0) 1.11 eV below HSE06's conduction-band bottom.", "At a charge of 0, it has 1 B at 1.83 Å, and one As atom has moved 1.2 Å away from it, and two As have formed a bond of 2.54 Å. At a charge of +1, with one unpaired electron and 34% of the atoms' spin on one As, it has 1 B at 1.87 Å and 1 As at 2.28 Å, and one As atom has moved 1.1 Å away from it, and two As have formed a bond of 2.61 Å.", "At a charge of +2 it can rearrange, but the best such structure that was found misses being stable by 0.16 eV where it comes nearest: it has 1 B at 1.87 Å and 1 As at 2.26 Å, and one As atom has moved 0.9 Å away from it, and two As have formed a bond of 2.50 Å.", "The defect's own relaxation in DD-RSH-CAM gained 0.01 eV at +2, 0.01 eV at +1 and 0.01 eV at 0.", "At a charge of +1 the defect can capture an electron from the conduction-band bottom, which frees 1.14 eV. The atoms then move, by 1.6 amu^½ Å in mass-weighted distance, and give 0.23 eV to phonons. By the forces that set off that motion, the phonons' mean energy is 45 meV. Any error in DD-RSH-CAM's gap passes into these energies. This hybrid's light, as it's calculated here, wasn't checked against measurement. In r²SCAN a larger supercell with four k-points makes the relaxation energy 31% lower. If the defect's level is nearly degenerate, those four can hide a real Jahn–Teller distortion, and that cell's value may itself be too low. Neither cell's value is known to be right. This capture's own is the first cell's, so it and the distance, Huang–Rhys factor, barrier and emission that go with it can't be trusted. The zero-phonon line doesn't depend on it.", "The search can miss holes that are trapped on separate anions, and the hybrid was given a further start for them only where its notes say so, on one choice of atoms. So a state with several holes may lie lower than any here, by some tenths of an eV or more, which would move or add levels on the valence band's side."]}, "run_times": ["HSE06 single point, with a search for lower states, in our DFT code, 2 runs (54 to 55 atoms): 72 to 266 s each on 8 vCPUs (Intel Xeon).", "HSE06 relaxation, with a search for lower states, in our DFT code, 4 runs (54 to 55 atoms): 72 to 481 s each on 8 vCPUs (Intel Xeon).", "HSE06 band edges of the host in our DFT code (2 atoms): 5 s on 16 vCPUs (AMD EPYC).", "DD-RSH-CAM single point, with a search for lower states, in our DFT code, 2 runs (54 to 55 atoms): 95 to 127 s each on 8 vCPUs (AMD EPYC, Intel Xeon).", "DD-RSH-CAM relaxation, with a search for lower states, in our DFT code, 4 runs (54 to 55 atoms): 134 to 503 s each on 8 vCPUs (Intel Xeon).", "DD-RSH-CAM band edges of the host in our DFT code (2 atoms): 6 s on 16 vCPUs (AMD EPYC).", "HSE06 single point of a reference in our DFT code (1 atoms): 5 s on 8 vCPUs (AMD EPYC).", "r²SCAN single point, with a search for lower states, in our DFT code, 3 runs (54 to 55 atoms): 49 to 91 s each on 8 vCPUs (Intel Xeon).", "r²SCAN single point of a reference in our DFT code (1 atoms): 6 s on 8 vCPUs (Intel Xeon).", "G₀W₀ of the host in our DFT code (2 atoms): 21 s on 16 vCPUs (Intel Xeon).", "G₀W₀ of a doped supercell in our DFT code (55 atoms): 24 s on 16 vCPUs (AMD EPYC)."]}